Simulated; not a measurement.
{"material": "amorphous SiO₂/largely crystalline HfO₂ with an oxide layer of 75% Be and 25% Sr", "family": "dipole layers between amorphous silica and largely crystalline hafnia", "design": {"dopant": "Be", "codopant": "Sr", "share": 25}, "added_cations_1e14_per_cm2": {"Be": 5.44, "Sr": 1.81}, "method": "Learned potentials made this structure. NEP89 quenched the two films, and PET-MAD relaxed them, and then, with every mass set to 25 u, melted the middle of the stack at 5000 K, held it at 3200 K for 4.5 ps, cooled it to 1400 K in 9 ps and then to 100 K, and relaxed it. r²SCAN at 500 eV (PAW, Γ point, dipole correction) then relaxed it for up to 12 steps, towards 0.12 eV/Å. Atoms tagged 0 stayed where the potentials put them, and those tagged 2 moved as one body. The undoped stacks' and crystalline oxides' values were calculated beforehand in the DFT code, with the same PAW files. A threshold shift is the vacuum step of a blank, which is the same stack with a layer of HfO₂, less this stack's.", "check_against_measurements": "This method missed its check: for six elements, differences between mean shifts were 0.32 V off, where 0.25 was allowed and predicting no change gives 0.44. That supports a large change's direction, and not its size. The other quantities are unchecked. No measured shift was compared for Be. Measured with Sr alone, in other stacks: the most negative of five caps of unknown dose (Kirsch et al., Applied Physics Letters, 2008), whose shifts were 0.25 to 0.6 V in size (Sivasubramani et al., VLSI Symposium 2007).", "limits": "There is no silicon channel, gate metal or fixed charge, and the layer was put at the interface by hand. The potentials have no explicit long-range electrostatics. PET-MAD's energies favour large dipoles more than r²SCAN's do, so it probably exaggerates differences between layers. The slab's free faces can set its gap. The melt's height is fixed by an assumed volume for each oxide, which the added thickness mostly repeats.", "note": "This is one small glass. Its step scatters from glass to glass by 0.6 to 1.2 V, depending on the layer, so only the mean of many is a prediction. A state's shares are as the DFT code divides it among the atoms, and another division would give other shares.", "zero_of_the_shifts": "The blank only adds HfO₂ to HfO₂, which should shift nothing, yet its vacuum step lies 0.26 ± 0.05 V from that of the stack with no layer, for an unknown cause. So the zero of these shifts is unsure by about that much, and those from the blank were mostly more negative than the measured ones.", "threshold_shift_of_all_cells_V": {"mean": -0.321, "standard_error": 0.072, "cells": 128, "mean_from_the_stack_with_no_layer": -0.056}, "r2SCAN": {"vacuum_step_hafnia_less_silica_eV": 0.386, "slab_gap_eV": 3.257, "highest_filled_state_shares": {"O": 0.95, "Si": 0.0, "Hf": 0.05, "Be": 0.0, "Sr": 0.0}, "lowest_empty_state_shares": {"O": 0.57, "Si": 0.41, "Hf": 0.0, "Be": 0.01, "Sr": 0.0}, "threshold_shift_V": -1.994, "largest_force_left_eV_per_angstrom": 0.117, "dopants": {"Be": {"effective_coordination_number": 3.3, "oxygen_bond_angstrom": 1.589, "share_of_its_oxygens_on_Si": 0.71, "share_of_its_oxygens_on_Hf": 0.53}, "Sr": {"effective_coordination_number": 6.59, "oxygen_bond_angstrom": 2.626, "share_of_its_oxygens_on_Si": 0.64, "share_of_its_oxygens_on_Hf": 0.64}}, "Si_O_Si_bridges": 39, "oxygens_on_one_Si": 17, "O_O_bonds": 0}, "structure_from_the_learned_potentials": {"cell_angstrom": [10.5, 10.5, 28.0], "elements": "O O O Si O Si O Si O O O Si Si O Si O Si O O Si O O O Si Si O O O Si Si O Si O Si O Si O Si O Si O O Si O Si O O O O Si O O O O O O O O O O Si O Si O Si O O O O O Si O Hf Hf O Hf O O O O O O Hf O Hf Hf O Hf O Hf O O O O O Hf Hf Hf O O Hf O Hf O O O O Hf Hf O O O Hf O O O Hf O O Hf O O O Hf O O O O O O Hf O Hf O O O Hf O O Hf O O Hf O O O Be O O O O O Be Be Sr Be O Sr Be Be", "tags": "1110100110100011111010010000001110010101011001001011010100111100100011102221121221221211112211121112121211212121221211222122212121112122121212211111111111111111", "positions_angstrom": [[2.789, 5.894, 10.024], [4.04, 1.081, 12.462], [4.432, 0.316, 9.836], [3.048, 6.274, 8.511], [5.969, 5.99, 10.004], [3.704, 4.766, 6.046], [3.866, 1.414, 7.557], [4.254, 10.382, 11.416], [0.376, 8.897, 12.106], [5.513, 8.206, 5.432], [6.954, 4.938, 12.244], [8.765, 9.824, 6.364], [5.03, 0.634, 8.373], [2.208, 0.648, 5.608], [3.166, 5.924, 14.296], [5.775, 9.892, 11.865], [5.662, 7.257, 9.053], [8.273, 9.278, 11.447], [8.422, 1.608, 9.946], [8.962, 6.721, 6.555], [7.056, 4.239, 14.611], [8.94, 5.704, 7.835], [10.147, 10.12, 5.52], [2.135, 5.358, 11.358], [7.987, 1.631, 8.351], [7.657, 6.452, 5.585], [0.04, 3.918, 8.992], [5.44, 9.821, 7.482], [5.764, 9.775, 5.875], [8.961, 4.293, 8.632], [3.004, 9.394, 11.593], [6.754, 8.709, 11.302], [0.126, 7.735, 9.411], [3.611, 1.467, 5.956], [2.461, 5.691, 5.443], [8.917, 9.762, 17.15], [8.666, 0.412, 7.554], [8.729, 2.004, 11.518], [1.766, 6.825, 7.69], [0.384, 9.175, 8.921], [6.324, 6.992, 7.629], [7.97, 4.318, 9.888], [4.396, 1.681, 13.918], [6.371, 1.542, 8.424], [6.106, 6.777, 6.023], [9.597, 0.77, 12.177], [8.414, 3.063, 7.702], [5.112, 5.533, 5.62], [8.516, 6.637, 10.731], [1.471, 6.856, 6.081], [6.363, 8.527, 9.751], [10.359, 10.264, 9.922], [4.819, 0.511, 5.28], [5.357, 0.798, 14.944], [8.879, 8.308, 6.96], [2.947, 1.906, 14.691], [3.632, 4.993, 7.667], [3.628, 3.132, 5.634], [2.74, 5.942, 12.67], [9.813, 3.22, 11.523], [9.795, 9.848, 11.454], [6.471, 7.531, 12.327], [1.202, 9.896, 6.026], [1.726, 8.403, 5.546], [7.337, 5.539, 10.799], [1.096, 9.805, 7.63], [4.09, 7.516, 8.71], [7.354, 10.024, 5.547], [7.554, 2.3, 12.545], [1.884, 3.744, 11.11], [0.351, 3.973, 10.612], [10.402, 6.494, 5.814], [4.172, 9.486, 22.286], [9.429, 9.481, 22.298], [5.319, 0.733, 22.72], [6.278, 7.915, 17.13], [2.319, 7.86, 18.948], [0.392, 2.481, 20.902], [8.681, 8.162, 17.446], [5.644, 5.985, 20.901], [5.315, 4.236, 22.716], [4.785, 5.646, 14.351], [4.168, 5.983, 22.286], [8.175, 2.481, 20.716], [5.792, 0.79, 17.033], [1.51, 0.733, 21.184], [9.494, 3.184, 17.419], [3.066, 5.987, 18.564], [2.418, 4.62, 14.9], [0.649, 4.477, 17.048], [0.395, 9.483, 20.903], [8.17, 5.985, 20.715], [1.819, 0.736, 19.049], [7.179, 4.254, 19.003], [4.924, 9.345, 17.628], [1.504, 7.732, 21.18], [6.886, 6.432, 13.971], [5.725, 4.489, 17.439], [10.049, 5.848, 18.018], [2.878, 0.738, 22.659], [1.142, 0.761, 15.416], [0.072, 7.728, 22.714], [2.804, 2.519, 18.606], [5.314, 7.734, 22.717], [6.86, 7.568, 19.114], [6.645, 0.976, 18.948], [8.133, 0.734, 22.677], [8.262, 6.162, 18.623], [4.169, 2.483, 22.288], [7.056, 2.53, 16.871], [2.918, 5.98, 20.697], [1.816, 9.877, 14.079], [1.506, 4.231, 21.181], [2.923, 9.494, 20.699], [5.154, 3.08, 13.52], [5.65, 9.486, 20.907], [8.227, 2.164, 18.63], [10.07, 9.867, 15.984], [2.875, 4.234, 22.655], [9.426, 2.479, 22.298], [0.39, 5.98, 20.898], [7.365, 10.024, 16.54], [8.129, 7.734, 22.672], [6.76, 4.234, 21.198], [0.072, 4.23, 22.716], [4.211, 4.082, 18.688], [2.922, 2.481, 20.698], [9.97, 4.756, 15.414], [2.876, 7.735, 22.649], [9.204, 0.461, 18.197], [3.022, 9.683, 18.398], [1.945, 5.962, 17.013], [9.424, 5.979, 22.297], [8.546, 7.324, 14.204], [8.129, 4.232, 22.672], [8.178, 9.491, 20.716], [8.734, 3.263, 15.51], [0.076, 0.73, 22.719], [7.182, 5.89, 16.918], [6.764, 0.734, 21.201], [4.054, 1.174, 17.882], [5.649, 2.483, 20.908], [6.759, 7.734, 21.198], [1.64, 4.236, 19.025], [0.45, 5.625, 11.075], [2.283, 9.713, 16.501], [9.984, 6.816, 10.528], [1.852, 2.702, 16.759], [6.116, 7.91, 15.175], [2.664, 7.401, 14.792], [4.799, 6.387, 17.589], [4.599, 3.601, 16.029], [6.701, 3.524, 13.019], [1.807, 9.367, 12.562], [10.378, 7.299, 15.648], [2.508, 8.882, 15.132], [10.033, 1.864, 14.946], [7.375, 9.797, 14.081], [5.283, 4.136, 14.674], [2.985, 3.305, 15.551]]}, "structure_after_r2SCAN": {"cell_angstrom": [10.5, 10.5, 28.0], "elements": "O O O Si O Si O Si O O O Si Si O Si O Si O O Si O O O Si Si O O O Si Si O Si O Si O Si O Si O Si O O Si O Si O O O O Si O O O O O O O O O O Si O Si O Si O O O O O Si O Hf Hf O Hf O O O O O O Hf O Hf Hf O Hf O Hf O O O O O Hf Hf Hf O O Hf O Hf O O O O Hf Hf O O O Hf O O O Hf O O Hf O O O Hf O O O O O O Hf O Hf O O O Hf O O Hf O O Hf O O O Be O O O O O Be Be Sr Be O Sr Be Be", "tags": "1110100110100011111010010000001110010101011001001011010100111100100011102221121221221211112211121112121211212121221211222122212121112122121212211111111111111111", "positions_angstrom": [[2.775, 5.892, 10.011], [4.207, 1.299, 12.357], [4.435, 0.347, 9.824], [3.048, 6.274, 8.511], [5.967, 6.019, 9.986], [3.704, 4.766, 6.046], [3.866, 1.414, 7.557], [4.375, 10.502, 11.428], [0.463, 9.032, 12.124], [5.513, 8.206, 5.432], [7.077, 5.101, 12.232], [8.765, 9.824, 6.364], [5.03, 0.634, 8.373], [2.208, 0.648, 5.608], [3.161, 6.315, 14.215], [5.932, 10.056, 11.798], [5.663, 7.293, 9.049], [8.385, 9.29, 11.233], [8.408, 1.628, 9.951], [8.962, 6.721, 6.555], [6.998, 4.662, 14.632], [8.94, 5.704, 7.835], [10.147, 10.12, 5.52], [2.095, 5.445, 11.362], [7.987, 1.631, 8.351], [7.657, 6.452, 5.585], [0.04, 3.918, 8.992], [5.44, 9.821, 7.482], [5.764, 9.775, 5.875], [8.961, 4.293, 8.632], [3.149, 9.508, 11.67], [6.833, 8.816, 11.222], [0.162, 7.844, 9.438], [3.611, 1.467, 5.956], [2.461, 5.691, 5.443], [9.045, 10.205, 17.106], [8.666, 0.412, 7.554], [8.693, 2.07, 11.516], [1.766, 6.825, 7.69], [0.45, 9.284, 8.982], [6.324, 6.992, 7.629], [7.972, 4.349, 9.886], [4.481, 2.0, 13.786], [6.371, 1.542, 8.424], [6.106, 6.777, 6.023], [9.467, 0.798, 12.224], [8.414, 3.063, 7.702], [5.112, 5.533, 5.62], [8.526, 6.71, 10.583], [1.471, 6.856, 6.081], [6.349, 8.595, 9.696], [10.511, 10.419, 9.974], [4.819, 0.511, 5.28], [5.454, 1.176, 14.827], [8.879, 8.308, 6.96], [3.016, 2.29, 14.473], [3.632, 4.993, 7.667], [3.628, 3.132, 5.634], [2.661, 6.156, 12.622], [9.836, 3.221, 11.506], [9.847, 9.93, 11.458], [6.506, 7.612, 12.185], [1.202, 9.896, 6.026], [1.726, 8.403, 5.546], [7.362, 5.626, 10.755], [1.096, 9.805, 7.63], [4.09, 7.516, 8.71], [7.354, 10.024, 5.547], [7.548, 2.472, 12.553], [1.873, 3.822, 11.172], [0.356, 4.007, 10.61], [10.402, 6.494, 5.814], [4.254, 10.087, 22.01], [9.511, 10.082, 22.022], [5.401, 1.334, 22.444], [6.072, 8.357, 16.918], [2.33, 8.408, 18.74], [0.475, 3.082, 20.625], [9.229, 8.656, 17.558], [5.726, 6.586, 20.625], [5.397, 4.837, 22.439], [4.767, 6.001, 14.237], [4.25, 6.584, 22.009], [8.257, 3.082, 20.439], [5.907, 1.224, 16.922], [1.592, 1.334, 20.907], [9.672, 3.548, 17.057], [3.015, 6.526, 18.295], [2.408, 5.032, 14.914], [0.777, 4.92, 16.632], [0.478, 10.084, 20.627], [8.252, 6.586, 20.438], [1.866, 1.337, 18.797], [7.25, 4.81, 18.687], [4.866, 9.855, 17.423], [1.587, 8.333, 20.903], [6.925, 6.814, 13.987], [5.808, 5.006, 17.182], [9.991, 6.058, 17.672], [2.961, 1.339, 22.383], [1.163, 1.206, 15.223], [0.154, 8.328, 22.437], [2.931, 3.076, 18.357], [5.397, 8.334, 22.44], [6.881, 8.19, 18.779], [6.766, 1.538, 18.747], [8.215, 1.334, 22.4], [8.392, 6.821, 18.339], [4.252, 3.084, 22.012], [7.206, 2.902, 16.621], [3.0, 6.581, 20.42], [1.834, 10.277, 13.935], [1.588, 4.832, 20.905], [3.006, 10.095, 20.422], [5.186, 3.425, 13.366], [5.732, 10.087, 20.63], [8.367, 2.725, 18.37], [10.024, 10.394, 15.784], [2.957, 4.835, 22.378], [9.509, 3.08, 22.022], [0.472, 6.581, 20.622], [7.437, 10.27, 16.555], [8.212, 8.335, 22.395], [6.842, 4.835, 20.921], [0.154, 4.831, 22.44], [4.314, 4.653, 18.449], [3.004, 3.082, 20.421], [9.999, 5.197, 15.064], [2.958, 8.336, 22.372], [9.302, 0.982, 18.054], [3.022, 10.247, 18.217], [1.835, 6.612, 16.785], [9.506, 6.58, 22.021], [8.535, 7.834, 14.102], [8.211, 4.833, 22.395], [8.261, 10.092, 20.439], [8.822, 3.668, 15.243], [0.158, 1.331, 22.442], [7.213, 6.524, 16.646], [6.846, 1.335, 20.924], [4.174, 1.679, 17.734], [5.731, 3.084, 20.631], [6.842, 8.335, 20.922], [1.742, 4.794, 18.698], [0.418, 5.675, 11.029], [2.261, 10.156, 16.333], [9.986, 6.873, 10.453], [1.924, 3.082, 16.523], [6.057, 8.388, 14.929], [2.698, 7.836, 14.585], [4.73, 6.85, 17.258], [4.63, 3.946, 15.878], [6.694, 3.747, 12.913], [1.892, 9.548, 12.546], [10.459, 7.832, 15.476], [2.528, 9.324, 14.999], [10.141, 2.315, 14.602], [7.527, 10.199, 14.042], [5.301, 4.494, 14.533], [3.062, 3.635, 15.395]]}, "run_times": ["melt and quench of 2 cells with the learned potential PET-MAD, 64 runs (160 atoms): 2,404 to 5,234 s each on 4 vCPUs (AMD EPYC, Intel Xeon).", "r²SCAN relaxation, 128 runs (160 atoms): 104 to 851 s each on 16 vCPUs (AMD EPYC, Intel Xeon).", "HSE06 single point, 4 runs (160 atoms): 372 to 573 s each on 16 vCPUs (AMD EPYC, Intel Xeon)."]}